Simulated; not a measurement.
{"formula": "Ba3CrNp2O9", "space_group": "P-3m1", "property": "magnetic ground state among collinear orders", "method": {"name": "r²SCAN", "program": "dft", "known_error": "On compounds of Ce, Yb and the actinides in our tests, it told rightly whether a magnet has a net moment or is an antiferromagnet in 29 of 41, and gave moments to 30 of 43 that have no magnetic order."}, "notes": ["The moments are spins alone, and a site's is that within a sphere whose radius is about 0.4 of its atom's shortest bond.", "A label such as O1 counts that element's sites, in the structure's order.", "The values with spin–orbit coupling rest on a further run, with no atom moved and the spins started along c. All the others leave it out. A small change in an actinide's spin doesn't show that the coupling matters little.", "A partly filled 5f shell has several states in r²SCAN, and a calculation can end in one that is up to 0.1 eV per atom above the lowest, with another gap and another ranking of the magnetic orders.", "The moments on neptunium are the spins alone, without the orbital moment, which opposes the spin and is usually as large or larger. The real moments on neptunium, and their order, may be quite different, or they may vanish.", "The fillings of the 5f orbitals in these states weren't compared, so some of the difference between them may not be a coupling of the spins.", "r²SCAN puts the filled 5f levels of neptunium too high and the empty ones too low, so the real gap may be much wider than r²SCAN's, as it was by 1.5 to 2 eV in our tests of three dioxides.", "With spin–orbit coupling a gap in r²SCAN is usually too narrow, so it needn't be nearer the real one than the gap without."], "caution": "Some of these results are doubtful; see the notes after them.", "values": {"magnetic_order": "ferrimagnetic", "kind_of_order_is_decided_in_this_method": true, "net_moment_μB_per_formula_unit": 2.0, "magnetisation_T": 0.1, "site_moments_μB": {"Cr": -2.4, "Np": [2.46, 1.81], "O1": -0.04, "O2": -0.02}, "with_spin_orbit": {"sizes_of_spin_moments_μB": {"Cr": 2.4, "Np": {"from": 1.7, "to": 2.28}}, "net_spin_moment_μB_per_formula_unit": 1.72}, "without_it_on_the_same_k_points": {"sizes_of_spin_moments_μB": {"Cr": 2.4, "Np": {"from": 1.82, "to": 2.44}}, "net_spin_moment_μB_per_formula_unit": 2.0}, "list_of_orders_from_another_structure_or_filling": [{"order": "spins opposed in 2/3 of the Cr–Np pairs at 4.17 Å and 2/3 of the Np–Np pairs at 4.38 Å", "energy_meV_per_magnetic_atom": -26}, {"order": "spins opposed in 1/3 of the Cr–Np pairs at 4.17 Å and 1/3 of the Np–Np pairs at 4.38 Å", "energy_meV_per_magnetic_atom": -12.7}, {"order": "parallel spins", "energy_meV_per_magnetic_atom": 0}, {"order": "the ground state's order (spins opposed in all of the Cr–Np pairs at 4.17 Å and none of the Np–Np pairs at 4.38 Å)", "energy_meV_per_magnetic_atom": 6.8}, {"order": "spins opposed in all of the Cr–Np pairs at 4.17 Å and all of the Np–Np pairs at 4.38 Å", "energy_meV_per_magnetic_atom": 53}]}, "structure": {"cell": {"a": 5.983, "c": 7.373}, "sites": [["Ba", "1a", 0, 0, 0], ["Ba", "2d", "1/3", "2/3", 0.3402], ["Cr", "1b", 0, 0, 0.5], ["Np", "2d", "1/3", "2/3", 0.8159], ["O", "3e", 0.5, 0, 0], ["O", "6i", 0.1593, 0.8407, 0.6573]], "relaxed_in": "r²SCAN", "starting_structure": "a calculated one from the Alexandria database"}, "ground_state": {"method": "r²SCAN", "program": "dft", "energy_above_hull_meV_per_atom": 4}, "notes_on_the_results": {"notes": ["By their coarse meshes of k-points, the list's energies can be several meV off.", "The runs in the list of orders had another structure, spin state or filling of the orbitals than the ground state, so their energies don't measure the coupling of its spins.", "Spins are opposed in all of the Cr–Np pairs at 4.17 Å and in none of the Np–Np pairs at 4.39 Å. The pairs that O bridges at over 140° are Cr–O–Np at 4.17 Å (178°), all opposed; and Np–O–Np at 4.39 Å (180°), all parallel.", "This is the lowest state found from 14 collinear starts. The list's distances and energies, per Cr or Np atom, are from rougher runs with fewer k-points, on the structure to which parallel spins first relaxed. With the full k-points, this state lies 31 meV per Cr or Np atom below parallel spins. The order that is lowest in the list ends 35 meV per Cr or Np atom above this one. Relaxing the crystal in its magnetic order failed or led to another order, so its structure is not its own minimum. The list leaves out further states, from +6.0 up. In the list, the states at −12.7, 0, +6.8 and +53 are metals.", "Parallel spins gain 35 meV per Cr or Np atom on leaving the crystal's symmetry, under which the electrons share a degenerate level's orbitals equally. That comes from filling some of those orbitals rather than others, together with the distortion, and mostly from the filling if the atoms hardly move. The comparison of the orders allows for it.", "A distortion to a lower symmetry strains the crystal by up to 0.4% and shifts atoms by up to 0.09 Å, which is averaged out in the structure that is given. Before that averaging, half of Np has 6 O at 2.11 to 2.20 Å and half has 6 O at 2.16 to 2.27 Å; half of Cr has 6 O (4 at 2.00 and 2 at 2.04 Å) and half has 6 O (2 at 1.99 and 4 at 2.04 Å)."]}}